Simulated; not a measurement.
{"formula": "Mn3ClF5", "space_group": "Cmmm", "property": "electric field gradients and quadrupole couplings", "method": {"name": "r²SCAN+U (U = 1.7 eV on Mn)", "program": "dft", "known_error": "In our tests on 74 crystals, none a known magnet or with a U, 83 quadrupole couplings lay typically 10% from the measured ones, but small ones can be far off, and in four salts with nearly degenerate d orbitals Fe's Mössbauer splittings were mostly 1.6 to 3 times too large."}, "notes": ["The gradients are for atoms at rest. Vzz is the tensor's principal value of largest size. A coupling is the size of eQVzz/h, for the isotope's tabulated quadrupole moment Q (Stone, IAEA, INDC(NDS)-0833, 2021). A site's number counts its element's sites in the structure's order.", "The gradients are those of the magnetic state, whose order, uneven filling of the orbitals or slight distortion can give a site a gradient or an asymmetry that the structure's symmetry forbids. Where it makes a site's atoms differ, the largest is given. An NQR line leaves out the hyperfine field of that order, which would split it.", "The remaining notes are on the crystal's structure and ground state.", "In our tests on five chlorides and bromides, the gap in r²SCAN with a U was up to 1.5 eV too narrow. We have tested no fluoride, whose gap may be several eV too narrow.", "r²SCAN+U can choose the wrong magnetic order, or give one to a crystal that really has none."], "caution": "Some of these results are doubtful; see the notes after them.", "structure": {"cell": {"a": 6.804, "b": 22.372, "c": 3.399}, "sites": [["Mn", "2a", 0, 0, 0], ["Mn", "2c", 0.5, 0, 0.5], ["Mn", "4i", 0, 0.3403, 0], ["Mn", "4j", 0, 0.1891, 0.5], ["Cl", "4i", 0, 0.1075, 0], ["F", "4h", 0.1969, 0, 0.5], ["F", "4i", 0, 0.2433, 0], ["F", "4i", 0, 0.4364, 0], ["F", "8q", 0.19, 0.3259, 0.5]], "relaxed_in": "r²SCAN+U (U = 1.7 eV on Mn)", "starting_structure": "a calculated one from the Alexandria database"}, "values": {"sites": {"Mn1": {"Vzz_1e21_V_per_m2": 3.27, "asymmetry": 0.16, "isotope": "55Mn", "quadrupole_coupling_size_MHz": 26.1, "highest_NQR_line_MHz": 7.8}, "Mn2": {"Vzz_1e21_V_per_m2": -4.38, "asymmetry": 0.65, "isotope": "55Mn", "quadrupole_coupling_size_MHz": 35.0, "highest_NQR_line_MHz": 9.79}, "Mn3": {"Vzz_1e21_V_per_m2": 2.84, "asymmetry": 0.63, "isotope": "55Mn", "quadrupole_coupling_size_MHz": 22.6, "highest_NQR_line_MHz": 6.37}, "Mn4": {"Vzz_1e21_V_per_m2": -1.39, "asymmetry": 0.87, "isotope": "55Mn", "quadrupole_coupling_size_MHz": 11.1, "highest_NQR_line_MHz": 3.0}, "Cl": {"Vzz_1e21_V_per_m2": 8.48, "asymmetry": 0.5, "Vzz_axis": "along b (towards a neighbouring Mn)", "isotope": "35Cl", "quadrupole_coupling_size_MHz": 16.8, "highest_NQR_line_MHz": 8.73}, "F1": {"Vzz_1e21_V_per_m2": -6.59, "asymmetry": 0.28}, "F2": {"Vzz_1e21_V_per_m2": -5.65, "asymmetry": 0.02}, "F3": {"Vzz_1e21_V_per_m2": -6.44, "asymmetry": 0.51}, "F4": {"Vzz_1e21_V_per_m2": -6.04, "asymmetry": 0.28}}}, "ground_state": {"method": "r²SCAN+U", "program": "dft", "energy_above_hull_meV_per_atom": 37, "magnetic_order": "ferrimagnetic"}, "notes_on_the_results": {"notes": ["By Löwdin's projections, Cl's p orbital along the axis of Vzz holds 1.82 electrons, and the two across it 1.92 each on average. These counts move charge from anions to cations, so they compare only between sites with like neighbours, and to about 0.03 electron. In our tests an imbalance of under 0.2 electron followed the gradient poorly.", "Where the asymmetry is near 1, Vzz's sign and axis say little."]}, "run_times": {"this_property": ["r²SCAN+U single point with electric field gradients (18 atoms, 144 k-points, spin-polarised): 46 s on 16 vCPUs (Intel Xeon).", "r²SCAN+U single point (18 atoms, 144 k-points, spin-polarised): 36 s on 16 vCPUs (Intel Xeon).", "Together these used 22 vCPU-minutes."]}}